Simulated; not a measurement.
{"formula": "Ac2PuN4", "space_group": "I4/mmm", "property": "relaxed structure and formation energy", "method": {"name": "r²SCAN", "program": "dft", "known_error": "On compounds of Pa to Cm in our tests, with or without rVV10, it missed over 50 measured formation enthalpies by 0.07 to 0.08 eV per atom and 147 volumes by 2.2% on average."}, "notes": ["A learned potential took the relaxation's first steps, and DFT finished it. No distortion of lower symmetry was looked for, except any that an order of spins or orbitals brings, so the crystal may be unstable against one.", "The values with spin–orbit coupling rest on a further run, with no atom moved and the spins started along c. All the others leave it out. With Pa to Cm we haven't tested the coupling's effect on the formation energy against measurement, and it can differ much between functionals and between programs.", "The hull is built from a list of measured and predicted phases of these elements, in the same method. Most of those were relaxed by a learned potential and then loosely by DFT, which in a few left the potential's cell as it was.", "In our tests the cohesive energies of Th to Cm missed by up to 1 eV per atom.", "The density takes Pu's mass number as 244.", "The states at the Fermi level are averaged over about 0.1 eV.", "A label such as N1 counts that element's sites, in the structure's order.", "The formation energy is relative to fcc Ac, distorted δ-Pu (not its usual form, antiferromagnetic in r²SCAN, unlike the real metal) and N₂ molecules.", "Our list of phases has no other structure of this formula, so none was compared.", "A partly filled 5f shell has several states in r²SCAN, and a calculation can end in one that is up to 0.1 eV per atom above the lowest, with another gap and another ranking of the magnetic orders. In our tests, r²SCAN's volumes for metals with moments on plutonium ran from 6% too small to 10% too large.", "The moments on plutonium are the spins alone, without the orbital moment, which opposes the spin and is usually as large or larger. The real moments on plutonium, and their order, may be quite different, and in many such metals they vanish.", "Actinium and plutonium have no stable isotopes, so this crystal is radioactive.", "r²SCAN can give a metal moments that are too large, or that the real one lacks, and can choose the wrong order."], "structure": {"cell": {"a": 4.246, "c": 13.356}, "sites": [["Ac", "4e", 0, 0, 0.3539], ["Pu", "2a", 0, 0, 0], ["N", "4c", 0, 0.5, 0], ["N", "4e", 0, 0, 0.1633]], "relaxed_in": "r²SCAN", "before_relaxation": {"source": "a calculated one from the Alexandria database", "space_group": "I4/mmm", "cell": {"a": 4.255, "c": 13.364}, "sites": [["Ac", "4e", 0, 0, 0.3537], ["Pu", "2a", 0, 0, 0], ["N", "4c", 0, 0.5, 0], ["N", "4e", 0, 0, 0.1636]]}}, "values": {"formation_energy_eV_per_atom": -1.294, "energy_above_hull_meV_per_atom": 4, "cohesive_energy_eV_per_atom": 5.5, "band_gap_eV": 0.0, "states_at_fermi_level_per_eV_per_atom": 0.27, "unenhanced_sommerfeld_coefficient_mJ_per_K2_per_mol_of_atoms": 0.65, "density_g_per_cm3": 10.4, "volume_Å3_per_atom": 17.2, "magnetic_order": "ferromagnetic", "kind_of_order_is_decided_in_this_method": true, "net_moment_μB_per_formula_unit": 2.0, "formation_energy_with_spin_orbit_eV_per_atom": -1.359, "band_gap_with_spin_orbit_eV": 0.0, "states_at_fermi_level_with_spin_orbit_per_eV_per_atom": 0.44, "dimensions_of_bonding": 3, "is_polar": false, "nearest_neighbours_Å": {"Pu–N": 2.12, "Ac–N": 2.55}, "neighbours": {"Ac": "9 N (1 at 2.55, 4 at 2.88 and 4 at 3.01 Å), 4 Pu at 3.58 Å and 5 Ac (1 at 3.90 and 4 at 4.09 Å)", "Pu": "6 N (4 at 2.12 and 2 at 2.18 Å) and 8 Ac at 3.58 Å [PuN₆ octahedron]", "N1": "2 Pu at 2.12 Å (180° apart) and 4 Ac at 2.88 Å", "N2": "1 Pu at 2.18 Å and 5 Ac (1 at 2.55 and 4 at 3.01 Å)"}, "lowest_mixture_of_other_formulas": [{"formula": "AcPuN3", "space_group": "C2/m", "share_of_atoms": 0.714, "formation_energy_eV_per_atom": -1.302, "structure_is_from": "Alexandria"}, {"formula": "AcN", "space_group": "P6_3mc", "share_of_atoms": 0.286, "formation_energy_eV_per_atom": -1.291, "structure_is_from": "the Materials Project"}], "energy_above_that_mixture_meV_per_atom": 4}, "notes_on_the_results": {"notes": ["Through its 9 N, Ac shares faces with 5 Ac and 4 Pu, edges with 4 Ac, and corners with 8 Ac and 1 Pu. Through its 6 N, Pu shares faces with 8 Ac, and corners with 2 Ac and 4 Pu (Pu–N–Pu 180°).", "The relaxed crystal is itself among the listed phases, one from OQMD.", "Its electrons could fill whole bands, but these overlap the next by at least 0.84 eV. DFT can miss strong correlation in the 5f bands of plutonium, so the real states at the Fermi level may be quite different."]}, "run_times": {"relaxation_and_ground_state": ["The learned potential PET-OMat, first guess at the structure, which DFT may not use (7 atoms): 15 s on 4 vCPUs (AMD EPYC).", "r²SCAN single point, 6 runs: from 7 s (7 atoms, 288 k-points, light settings) to 51 s (7 atoms, 800 k-points, spin-polarised) on 4 vCPUs (Intel Xeon), summing to 3.1 min.", "r²SCAN single point, 7 runs (14 atoms, spin-polarised): from 18 s to 90 s (both of those: 144 k-points, light settings) on 16 vCPUs, summing to 4.7 min.", "r²SCAN relaxation, 2 runs (spin-polarised): 54 s (14 atoms, 96 k-points, 6 steps) and 60 s (7 atoms, 400 k-points, 9 steps) on 16 vCPUs (Intel Xeon).", "r²SCAN single point with band energies (7 atoms, 800 k-points, bands at 172 k-points, spin-polarised): 34 s on 16 vCPUs (Intel Xeon).", "r²SCAN single point with band energies (7 atoms, 800 k-points, bands at 3 k-points, spin-polarised): 55 s on 4 vCPUs (Intel Xeon).", "r²SCAN single point with density of states (7 atoms, 147 k-points, 1,176-point k-mesh for the density of states, spin-polarised): 36 s on 4 vCPUs (Intel Xeon).", "r²SCAN+SOC single point with density of states (7 atoms, 147 k-points, 1,176-point k-mesh for the density of states): 63 s on 16 vCPUs (Intel Xeon).", "Together these used 2.5 vCPU-hours."]}}